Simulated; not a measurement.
{"formula": "C14H12BBrF4O2", "space_group": "P-1", "property": "refractive index and optical absorption", "method": {"name": "r²SCAN+rVV10 by independent particles, moved to HSE06's gap, without excitons, local fields, phonons or spin–orbit coupling", "program": "dft", "known_error": "In our tests on three crystals of molecules or rare-gas atoms the refractive index was 6 to 9% too high, partly because their relaxed cells are denser than the measured ones."}, "notes": ["Local fields, which are strong in a molecule or a molecular ion, would lower the index most along its bonds, and can halve the birefringence, though they hardly changed a carbonate's.", "The onsets rest on HSE06's gap, which is too narrow in such crystals, and leave out excitons, which lower a real edge and so take back much of that error, or reverse it. In our two tests, that gap lay 0.3 and 0.4 eV above the measured edge of absorption.", "Coordinates of k are in the reciprocal axes of the conventional cell.", "The remaining notes are on the crystal's structure and ground state.", "In a crystal of molecules, the gap in r²SCAN+rVV10 was typically 35 to 45% narrower than by G₀W₀ in our tests."], "structure": {"cell": {"a": 7.96, "b": 9.83, "c": 10.016, "alpha": 88.87, "beta": 72.57, "gamma": 67.4}, "sites": [["C", "2i", 0.032, 0.3326, 0.1408], ["C", "2i", 0.053, 0.4584, 0.69], ["C", "2i", 0.0762, 0.5821, 0.7319], ["C", "2i", 0.0919, 0.5775, 0.2186], ["C", "2i", 0.1758, 0.9304, 0.7264], ["C", "2i", 0.1735, 0.3717, 0.0512], ["C", "2i", 0.183, 0.0253, 0.8242], ["C", "2i", 0.1705, 0.3733, 0.5508], ["C", "2i", 0.2043, 0.4926, 0.0908], ["C", "2i", 0.2735, 0.7801, 0.7287], ["C", "2i", 0.2798, 0.9683, 0.9206], ["C", "2i", 0.2724, 0.1504, 0.4083], ["C", "2i", 0.3755, 0.7189, 0.8203], ["C", "2i", 0.3744, 0.8162, 0.9195], ["H", "2i", 0.0082, 0.2381, 0.1108], ["H", "2i", 0.0965, 0.9732, 0.6534], ["H", "2i", 0.1179, 0.6696, 0.252], ["H", "2i", 0.1117, 0.1439, 0.8238], ["H", "2i", 0.2609, 0.3061, 0.9507], ["H", "2i", 0.21, 0.0704, 0.4053], ["H", "2i", 0.2699, 0.2151, 0.319], ["H", "2i", 0.2859, 0.0415, 0.9967], ["H", "2i", 0.3176, 0.5199, 0.0215], ["H", "2i", 0.4193, 0.095, 0.4103], ["H", "2i", 0.4478, 0.774, 0.9959], ["H", "2i", 0.4528, 0.6001, 0.8134], ["B", "2i", 0.4013, 0.7828, 0.2862], ["O", "2i", 0.1562, 0.2451, 0.5386], ["O", "2i", 0.266, 0.4207, 0.458], ["Br", "2i", 0.2652, 0.642, 0.5994], ["F", "2i", 0.2006, 0.8395, 0.341], ["F", "2i", 0.4692, 0.6421, 0.2117], ["F", "2i", 0.4585, 0.878, 0.1959], ["F", "2i", 0.4785, 0.7683, 0.3977]], "relaxed_in": "r²SCAN+rVV10", "starting_structure": "a measured one from the Crystallography Open Database"}, "values": {"refractive_index_at_long_wavelengths": 1.73, "electronic_permittivity": 2.99, "refractive_index_at_589_nm": 1.77, "refractive_index_at_589_nm_by_polarisation": {"at 41° from a": 1.62, "at 49° from c": 1.77, "at 32° from b": 1.92}, "birefringence_at_long_wavelengths": 0.268, "birefringence_at_589_nm": 0.298, "abbe_number": 25, "onset_of_direct_absorption_at_1_per_μm_eV": 4.81, "onset_above_band_gap_eV": 0.06, "onset_of_direct_absorption_at_10_per_μm_eV": 4.85, "direct_absorption_at_589_nm_per_μm": 0, "efficiency_of_an_ideal_solar_cell_0.5_μm_thick_by_direct_absorption_percent": 0.0}, "ground_state": {"method": "r²SCAN+rVV10", "program": "dft", "energy_above_hull_meV_per_atom": 224, "magnetic_order": "none"}, "notes_on_the_results": {"notes": ["Every transition is moved up by 0.82 eV, which makes the least direct gap 4.81 eV, as in HSE06. The band gap in HSE06 is 4.75 eV, and without phonons nothing is absorbed between the two.", "The transition across r²SCAN+rVV10's least direct gap, at the zone-boundary point k = (0.5, 0.5, 0.5), is weak: its Kane energy 2|p|²/m is 0.36 eV, as a mean over polarisations. The first transition at that point whose mean Kane energy is 1 eV or more lies 0.42 eV higher. But absorption is strong just above that gap, so the transition across the least direct gap doesn't describe the edge.", "The polarisations' onsets lie close together: their spread, from where one reaches 1 per μm to where all do, is 0.07 eV.", "Up to 12 eV, the mean ε₂, smoothed by 0.1 eV, has 5 peaks, of which the lowest in energy and the most prominent are 4.3 at 5.5 eV, 3.7 at 6.1 eV, 1.3 at 8.8 eV and 1.8 at 10.6 eV.", "The remaining notes are on the crystal's structure and ground state.", "Its volume ends 6% smaller than in the measured structure from which it began. The calculation leaves out thermal and zero-point expansion."]}, "run_times": {"this_property": ["HSE06 single point with band energies (68 atoms, 12 k-points, bands at 7 k-points): 77 s on 32 vCPUs (Intel Xeon).", "r²SCAN+rVV10 single point with independent-particle optics (68 atoms, 36 k-points, 283 bands, k·p interpolation between the k-points): 1.8 min on 16 vCPUs (Intel Xeon).", "r²SCAN+rVV10 single point with independent-particle optics (68 atoms, 36 k-points, 1 k-point for the optics, 103 empty bands): 55 s on 16 vCPUs (Intel Xeon).", "Together these used 84 vCPU-minutes."]}}